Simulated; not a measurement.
{"material": "MnSb on BAs(001)", "family": "semiconductors under one contact", "design": {"semiconductor": "BAs", "face": "(001)", "contact": "MnSb"}, "method": "Our DFT code. The contact is strained by up to 7% to fit the semiconductor's face, in up to eight orientations. For each, the learned potential PET-MAD searches where the two crystals end and how their outer atoms lie. Cells are ranked by its interface energy plus its energy for straining 1 nm of the contact. The lowest four, of those within 0.4 J/m² of the lowest, are relaxed in r²SCAN with PAW at 480 eV. Each alternates semiconductor and contact, with no vacuum and two interfaces, which are searched separately. Unless the face is polar, its barrier is the mean of the two. The electrostatic potential in the semiconductor's middle places the bulk's HSE06 band edges against r²SCAN's Fermi level, and the result is the mean over the cells. A cell's k-mesh is shifted to leave out the zone's centre and its other high-symmetry points, so that r²SCAN's narrow gap holds the Fermi level back less. VASP supplied the edges' small steps from the k-mesh to the true extrema, and the valence edge's rise by spin–orbit coupling.", "check_against_measurements": {"summary": "The calculated electron barriers were compared with 84 published values, for cleanly laid metals and a few silicides on 16 semiconductors, and their difference between two semiconductors under one contact was 0.42 eV off (root mean square), or 0.38 eV without two partly finished cases. Diamond, SiC, GaN and ZnO were then set aside, as their barriers had been 0.6 to 1.2 eV off in separate checks of changing the contact, and on the other eleven it was 0.30 eV off, against 0.58 eV for predicting none, with barriers that were 0.16 eV too low on average, and nearly 0.4 eV on ZnS, ZnTe and CdTe. The difference between two contacts on one III–V crystal was worse than predicting none, and so was that between two nitrides or other such compounds on Si or Ge. On Ge, counting a later comparison, six of the seven contacts that were calculated under 0.35 eV measure 0.49 to 0.60. The ordered alloys, InAs, GaSb, AlSb, AlP, BP, BAs, BeTe, CdSe, the polar faces of CdS, compound contacts on any of these but Si and Ge, hole barriers, interface energies and the effect of changing the face are unchecked.", "properties": {"electron barrier": {"bar": "missed, with an error in a change of 0.42 eV, against a bar of 0.40 and 1.50 for predicting no change, once two partly finished cases are counted", "least_change_taken_as_resolved": "0.45 eV"}}, "failed": {"a barrier's change between two contacts on one III–V crystal": "an error in a change of 0.22 eV, against a bar of 0.40 and 0.17 for predicting no change", "a barrier's change between two nitrides or other such compounds on Si or Ge": "an error in a change of 0.36 eV, against a bar of 0.40 and 0.26 for predicting no change"}}, "no_result": "1 of its 1 cells gave no result, as their electrons didn't reach self-consistency, their distances or energies were impossible, or their runs were lost.", "run_times": ["structure search with the learned potential PET-MAD, 2 runs (161 to 183 atoms): 1,149 to 1,196 s each on 16 vCPUs (AMD EPYC)."]}